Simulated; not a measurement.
{"formula": "Zr3Ag2Al7", "space_group": "R-3m", "property": "Bader charges", "method": {"name": "r²SCAN, with Bader's analysis of the density", "program": "our DFT code", "known_error": "In our tests on over 100 crystals, our DFT code's and VASP's mean charges of an element differed by 0.01 e in the median, and by about 0.3 e at most, in perchlorates, where our DFT code's match a calculation with all the electrons."}, "notes": ["Sites are numbered by element in the order of the structure's list, and are given only where an element's atoms differ by 0.05 e or more.", "A Bader charge is not an oxidation state: in a salt it's usually smaller, and in an alloy it also counts how the atoms share the space.", "Our own script averages the atoms' charges, and gives any maximum of the density on a bond between two like atoms of a non-metal or metalloid to those atoms.", "Electrons between the atoms, as in an electride, count as an atom's unless the density has a maximum there."], "structure": {"cell": {"a": 5.342, "c": 25.382}, "sites": [["Zr", "3a", 0, 0, 0], ["Zr", "6c", 0, 0, 0.1434], ["Ag", "6c", 0, 0, 0.3345], ["Al", "3b", 0, 0, 0.5], ["Al", "18h", 0.1635, 0.8365, 0.2482]], "relaxed_in": "r²SCAN", "starting_structure": "a calculated one from the Alexandria database"}, "values": {"mean_charges_e": {"Zr": 1.16, "Ag": -1.7, "Al": -0.01}, "charges_of_unlike_sites_e": {"Zr1": 1.39, "Zr2": 1.05}, "mean_basin_volumes_Å3": {"Zr": 17.3, "Ag": 23.7, "Al": 15.7}}, "ground_state": {"method": "r²SCAN", "program": "our DFT code", "energy_above_hull_meV_per_atom": 81, "magnetic_order": "none"}, "run_times": {"this_property": ["Our DFT code, r²SCAN single point with Bader charges (12 atoms, 500 k-points): 62 s on 4 vCPUs (Intel Xeon)."]}}